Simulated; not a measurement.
{"formula": "LaCoRh2Ga4", "space_group": "R-3m", "property": "orbital make-up of the electronic states", "method": {"name": "r²SCAN, with Löwdin's projections of the states", "program": "our DFT code", "known_error": "In our tests on 61 crystals, our DFT code and VASP agreed within 0.05 eV on a centre and 1 point on a share nine times in ten, but another choice of orbitals often changes a share by 10 to 60% of itself, and typically moves a centre by 0.1 eV, or by 0.3 for an early metal's d and 0.7 for a metal's p."}, "notes": ["Our DFT code projects the states on free atoms' orbitals, made orthogonal by Löwdin's method, and our own script averages over energy, so counts and shares are approximate.", "A shell's centre is the mean energy of the middle 80% of its filled states, over all its element's atoms, and its marks are the means around their 10% and 90% points. Its count includes its share of the bonds, so a formally empty shell has one too.", "Energies are from the Fermi level, and states are counted down to −12 eV, or −17 for La 5d, Ga 4s and Ga 4p. A shell may have gaps between its marks, so its centre is a mean and needn't be a level. Weight in a distant band can pull a mark far out, and the centre too.", "Densities of states are of both spins, and are converged to about 5%, except beside narrow peaks and in dips. Those at the Fermi level are averaged over about 0.1 eV, so beside a steep edge they take in its tail.", "The rest of the states lies in shells that aren't named, such as most elements' outer s, or in no orbital, as between the atoms. Most metals' empty p shells aren't projected on, so their neighbours' counts and shares take in part of that weight.", "The d shell of La is wide enough to take in part of the neighbours' states, so its weight in the filled states and at the Fermi level can be too high.", "The f shell of La is empty in the free atom, so its count is mixed in from other states, and its weight in the filled states and at the Fermi level depends much on the projection.", "The remaining notes are on the crystal's structure and ground state.", "r²SCAN puts the magnetic metals Cr, Fe and Co too low in energy beside many of their compounds, so one that has been made can seem unstable, most of all where that element is among its competing phases.", "r²SCAN can give a metal moments that are too large, or that the real one lacks, and can choose the wrong order."], "caution": "The crystal's structure or ground state is in some doubt; see the notes after the results.", "structure": {"cell": {"a": 4.185, "c": 26.745}, "sites": [["La", "3a", 0, 0, 0], ["Co", "3b", 0, 0, 0.5], ["Rh", "6c", 0, 0, 0.2294], ["Ga", "6c", 0, 0, 0.1342], ["Ga", "6c", 0, 0, 0.4075]], "relaxed_in": "r²SCAN", "starting_structure": "a calculated one from the Alexandria database"}, "values": {"filled_shells": {"La 5d": {"electrons_per_atom": 2.1, "centre_eV": -1.91, "lower_mark_eV": -6.1, "upper_mark_eV": -0.3}, "La 4f": {"electrons_per_atom": 0.1, "centre_eV": -1.46, "lower_mark_eV": -4.5, "upper_mark_eV": -0.2}, "Co 3d": {"electrons_per_atom": 7.9, "centre_eV": -1.8, "lower_mark_eV": -3.8, "upper_mark_eV": -0.7}, "Rh 4d": {"electrons_per_atom": 8.4, "centre_eV": -2.68, "lower_mark_eV": -5.0, "upper_mark_eV": -1.1}, "Ga 4s": {"electrons_per_atom": 1.1, "centre_eV": -6.98, "lower_mark_eV": -9.5, "upper_mark_eV": -3.0}, "Ga 4p": {"electrons_per_atom": 2.1, "centre_eV": -3.5, "lower_mark_eV": -8.0, "upper_mark_eV": -0.7}}, "states_at_the_fermi_level_per_eV_per_atom": 0.43, "mean_states_per_eV_per_atom_in_ranges_from_the_fermi_level": {"−1.5 to 0 eV": 0.8, "−0.3 to 0 eV": 0.49, "0 to 0.3 eV": 0.39, "0 to 1.5 eV": 0.46}, "shares_at_the_fermi_level_percent": {"Ga 4p": 27, "Rh 4d": 23, "Co 3d": 21, "La 5d": 20, "La 4f": 2, "Ga 4s": 2, "the rest": 5}, "states_at_the_fermi_level_per_eV_per_atom_of_its_element": {"La 5d": 0.67, "La 4f": 0.078, "Co 3d": 0.72, "Rh 4d": 0.4, "Ga 4s": 0.019, "Ga 4p": 0.23}}, "ground_state": {"method": "r²SCAN", "program": "our DFT code", "energy_above_hull_meV_per_atom": 75, "magnetic_order": "antiferromagnetic"}, "notes_on_the_results": {"notes": ["Within 1.5 eV of the Fermi level the density of states, per eV and atom and averaged over about 0.1 eV, is highest (1.18) at −1.25 eV. Within 1.5 eV of the Fermi level it is lowest (0.38) at +0.10 eV.", "The remaining notes are on the crystal's structure and ground state.", "A non-collinear magnetic order, of which none was calculated, is likely to be lower."]}, "run_times": {"this_property": ["Our DFT code, r²SCAN single point with density of states (32 atoms, 5×5×5 k-mesh, 810-point k-mesh for the density of states, spin-polarised): 6.2 min on 16 vCPUs (AMD EPYC)."]}}